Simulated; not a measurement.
{"formula": "Ge2Sb2Te5", "space_group": "P-3m1", "property": "Raman spectrum", "method": {"name": "harmonic modes at Γ, from force constants by displacements in r²SCAN+rVV10, and Born charges and Raman tensors by perturbation theory in r²SCAN, with Placzek's formula for a powder's areas at 532 nm and 300 K, off resonance", "program": "The DFT code, with our own scripts for the modes, their symmetries and their areas", "known_error": "In our tests on 40 insulators, half of 110 measured Raman lines were met within 1.4%, and nine in ten within 7%; none of those crystals had an imaginary mode at Γ."}, "notes": ["Those differ slightly, which adds to the error of any difference between the runs, and can by itself fail a check.", "Strongest means of largest area. Widths aren't calculated, and a narrow line may stand taller.", "Only a few kinds of bond are examined in naming a mode's motion, so it may also stretch others.", "The values leave out spin–orbit coupling.", "The remaining notes are on the crystal's structure and ground state.", "A crystal with this formula and space group has been made, but this one began from another, predicted structure, and needn't have the same arrangement of atoms.", "Without spin–orbit coupling, a narrow gap in r²SCAN+rVV10 of a compound of Sb, Te, Hg or Tl can be too wide as well as too narrow.", "With spin–orbit coupling a gap in r²SCAN+rVV10 is usually too narrow, so it needn't be nearer the real one than the gap without."], "caution": "Some of these results are doubtful; see the notes after them.", "structure": {"cell": {"a": 4.246, "c": 17.214}, "sites": [["Ge", "2d", "1/3", "2/3", 0.0993], ["Sb", "2c", 0, 0, 0.3134], ["Te", "1a", 0, 0, 0], ["Te", "2d", "1/3", "2/3", 0.4126], ["Te", "2d", "1/3", "2/3", 0.8038]], "relaxed_in": "r²SCAN+rVV10", "starting_structure": "a calculated one from the Materials Project"}, "values": {"lines_allowed_by_symmetry": 8, "strongest_line_cm-1": null, "strongest_line_percent_of_area": null, "strongest_line_efficiency_1e-9_per_cm_per_sr": null, "total_efficiency_1e-9_per_cm_per_sr": null, "lines": [{"frequency_cm-1": 29, "symmetry": "Eg", "area_percent_of_strongest": null, "kinetic_energy_and_motion": "Sb 52%, Te 42%"}, {"frequency_cm-1": 45, "symmetry": "A1g", "area_percent_of_strongest": null, "kinetic_energy_and_motion": "Te 61%, Sb 35%"}, {"frequency_cm-1": 79, "symmetry": "Eg", "area_percent_of_strongest": null, "kinetic_energy_and_motion": "Ge 49%, Te 45%"}, {"frequency_cm-1": 96, "symmetry": "Eg", "area_percent_of_strongest": null, "kinetic_energy_and_motion": "Te 58%, Sb 29%; stretches Sb–Te"}, {"frequency_cm-1": 102, "symmetry": "A1g", "area_percent_of_strongest": null, "kinetic_energy_and_motion": "Te 84%"}, {"frequency_cm-1": 118, "symmetry": "Eg", "area_percent_of_strongest": null, "kinetic_energy_and_motion": "Te 55%, Ge 32%"}, {"frequency_cm-1": 162, "symmetry": "A1g", "area_percent_of_strongest": null, "kinetic_energy_and_motion": "Ge 81%, Te 18%"}, {"frequency_cm-1": 173, "symmetry": "A1g", "area_percent_of_strongest": null, "kinetic_energy_and_motion": "Sb 62%, Te 36%; stretches Sb–Te"}], "optical_modes_by_where_symmetry_allows_them": {"Raman": "4A1g + 4Eg", "infrared": "4A2u + 4Eu"}, "mean_electronic_permittivity": 48.27}, "measured": ["Measured on Ge2Sb2Te5 (alloy, Fm-3m): electronic permittivity 37.1 (film, FTIR reflectance and ellipsometry)."], "ground_state": {"method": "r²SCAN+rVV10", "program": "dft", "energy_above_hull_meV_per_atom": 17, "magnetic_order": "none"}, "notes_on_the_results": {"notes": ["In r²SCAN+rVV10 the crystal has almost no gap, so any laser would be in resonance.", "In r²SCAN+rVV10 the least direct gap is only 0.31 eV, under our limit of 0.7 eV, below which a response of third order depends strongly on the gap, and may not be converged. So the lines' areas are unsettled, and nothing that rests on them counts as a value.", "Its lines under 50 cm⁻¹ aren't counted among the strongest, in the shares or in the efficiencies. They lie close to the laser's own line, and their areas go nearly as the inverse square of an unsure frequency. As calculated, and in percent of the strongest line above 50 cm⁻¹, those areas are 19 at 29 and 60 at 45 cm⁻¹.", "By the unsettled areas, the line of largest area above 50 cm⁻¹, at 96 cm⁻¹ and of symmetry Eg, has an efficiency of 3068909 × 10⁻⁹ per cm and steradian, and 46% of the area of all the lines above 50 cm⁻¹. Together, they have 6623413 × 10⁻⁹ per cm and steradian.", "For the three strongest lines above 50 cm⁻¹ by the unsettled areas, the sites with at least 15% of the kinetic energy are: Te3 (30%), Sb (29%) and Te2 (28%) in the Eg line at 96 cm⁻¹; Ge (32%), Te2 (30%) and Te3 (25%) in the Eg line at 118 cm⁻¹; Sb (62%) and Te2 (34%) in the A1g line at 173 cm⁻¹. An element's sites are numbered in the structure's order.", "With a least direct gap of only 0.31 eV in r²SCAN+rVV10, the Raman strengths are rough, and in our test a gap of 1.2 eV gave ZnO the wrong strongest line. They grow fast as a gap narrows, so any error in the gap shows in them, and a laser of 2.33 eV that is near the real gap, or above it, gives other strengths, by resonance.", "An imaginary frequency means that in r²SCAN+rVV10 the crystal would distort along that vibration. Moving the atoms along the vibration at 55i cm⁻¹ would lower the space group to Cm or C2, or further, depending on how its components are combined.", "An imaginary mode, Eu at 55i cm⁻¹, isn't Raman-active, and so isn't among the lines.", "Its harmonic spectrum, by frozen waves, has a mode of 55i cm⁻¹ at Γ, so the crystal may distort at 0 K, and all of this is for the undistorted structure."]}, "run_times": {"this_property": ["r²SCAN+rVV10 finite-difference Γ-point phonons with their ground state (9 atoms, 225 k-points): 60 s on 16 vCPUs (AMD EPYC).", "r²SCAN DFPT permittivity and Born charges with their ground state (9 atoms, 225 k-points, 1,024-point k-mesh for the field's response in a reduced basis): 6.1 min on 16 vCPUs (AMD EPYC).", "r²SCAN DFPT permittivity and Born charges with their ground state (9 atoms, 784 k-points, 1,936-point k-mesh for the density and further k-points of its own for the field's response): 2.5 min on 16 vCPUs (AMD EPYC).", "r²SCAN DFPT Raman tensors and χ⁽²⁾ with their ground state (9 atoms, 72 k-points, 1,600-point k-mesh for the density and further k-points of its own for the field's response): 47 min on 16 vCPUs (AMD EPYC).", "Together these used 15 vCPU-hours."]}}